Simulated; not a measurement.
{"formula": "Na2Rh2GeO6", "space_group": "C2/m", "property": "orbital make-up of the electronic states", "method": {"name": "r²SCAN, with Löwdin's projections of the states", "program": "our DFT code", "known_error": "In our tests on 61 crystals, our DFT code and VASP agreed within 0.05 eV on a centre and 1 point on a share nine times in ten, but another choice of orbitals often changes a share by 10 to 60% of itself, and typically moves a centre by 0.1 eV, or by 0.3 for an early metal's d and 0.7 for a metal's p."}, "notes": ["Our DFT code projects the states on free atoms' orbitals, made orthogonal by Löwdin's method, and our own script averages over energy, so counts and shares are approximate.", "A shell's centre is the mean energy of the middle 80% of its filled states, over all its element's atoms, and its marks are the means around their 10% and 90% points. Its count includes its share of the bonds, so a formally empty shell has one too.", "What a shell has below the lowest energy that is counted, as in the 2s bands of N, O and F, is left out, so its count can be short.", "Energies are from the valence-band top, and states are counted down to −12 eV, or −17 for Ge 4s. A shell may have gaps between its marks, so its centre is a mean and needn't be a level. Weight in a distant band can pull a mark far out, and the centre too.", "The shares of the highest filled and the lowest empty state are means over any states that are degenerate with them. Those within 0.3 eV can differ, since a flatter band nearby can outweigh that state.", "The rest of the states lies in shells that aren't named, such as most elements' outer s, or in no orbital, as between the atoms. Most metals' empty p shells aren't projected on, so their neighbours' counts and shares take in part of that weight.", "The remaining notes are on the crystal's structure and ground state.", "In our tests on compounds of Rh, Ir, Pd, Pt or Au with oxygen or a halogen, the gap in r²SCAN was typically 30 to 50% narrower than HSE06's, which may itself be too wide."], "structure": {"cell": {"a": 5.217, "b": 9.026, "c": 5.642, "beta": 109.04}, "sites": [["Na", "4g", 0, 0.1729, 0], ["Rh", "4h", 0, 0.334, 0.5], ["Ge", "2c", 0, 0, 0.5], ["O", "4i", 0.2435, 0, 0.3096], ["O", "8j", 0.225, 0.1609, 0.6901]], "relaxed_in": "r²SCAN", "starting_structure": "a calculated one from the Alexandria database"}, "values": {"filled_shells": {"Rh 4d": {"electrons_per_atom": 7.3, "centre_eV": -2.17, "lower_mark_eV": -6.1, "upper_mark_eV": -0.2}, "Ge 4s": {"electrons_per_atom": 0.7, "centre_eV": -7.99, "lower_mark_eV": -8.9, "upper_mark_eV": -1.6}, "Ge 4p": {"electrons_per_atom": 0.9, "centre_eV": -6.02, "lower_mark_eV": -6.9, "upper_mark_eV": -2.6}, "O 2p": {"electrons_per_atom": 5.0, "centre_eV": -4.25, "lower_mark_eV": -6.7, "upper_mark_eV": -1.7}}, "shares_within_0.3_eV_of_the_valence_band_top_percent": {"Rh 4d": 75, "O 2p": 23, "Ge 4p": 1, "the rest": 1}, "shares_within_0.3_eV_of_the_conduction_band_bottom_percent": {"Rh 4d": 59, "O 2p": 24, "Ge 4p": 4, "the rest": 12}, "shares_of_the_highest_filled_state_percent": {"Rh 4d": 75, "O 2p": 23, "Ge 4p": 1, "the rest": 1}, "shares_of_the_lowest_empty_state_percent": {"Rh 4d": 59, "O 2p": 20, "Ge 4p": 4, "the rest": 17}}, "ground_state": {"method": "r²SCAN", "program": "our DFT code", "energy_above_hull_meV_per_atom": 0, "magnetic_order": "none"}, "run_times": {"this_property": ["Our DFT code, r²SCAN single point with density of states (11 atoms, 180 k-points, 1,859-point k-mesh for the density of states): 21 s on 16 vCPUs (Intel Xeon)."]}}